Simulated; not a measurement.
{"formula": "CrPd6Ga", "space_group": "P4/mmm", "property": "Bader charges", "method": {"name": "r²SCAN, with Bader's analysis of the density", "program": "our DFT code", "known_error": "In our tests on over 100 crystals, our DFT code's and VASP's mean charges of an element differed by 0.01 e in the median, and by about 0.3 e at most, in perchlorates, where our DFT code's match a calculation with all the electrons."}, "notes": ["Sites are numbered by element in the order of the structure's list, and are given only where an element's atoms differ by 0.05 e or more.", "A Bader charge is not an oxidation state: in a salt it's usually smaller, and in an alloy it also counts how the atoms share the space.", "Our own script averages the atoms' charges, and gives any maximum of the density on a bond between two like atoms of a non-metal or metalloid to those atoms.", "Electrons between the atoms, as in an electride, count as an atom's unless the density has a maximum there.", "The remaining notes are on the crystal's structure and ground state.", "r²SCAN puts the magnetic metals Cr, Fe and Co too low in energy beside many of their compounds, so one that has been made can seem unstable, most of all where that element is among its competing phases.", "r²SCAN can give a metal moments that are too large, or that the real one lacks, and can choose the wrong order."], "values": {"mean_charges_e": {"Cr": 1.04, "Pd": -0.29, "Ga": 0.68}, "charges_of_unlike_sites_e": {"Pd1": -0.34, "Pd2": -0.22, "Pd3": -0.29}, "mean_basin_volumes_Å3": {"Cr": 10.7, "Pd": 15.8, "Ga": 11.9}}, "structure": {"cell": {"a": 3.894, "c": 7.736}, "sites": [["Cr", "1a", 0, 0, 0], ["Pd", "1c", 0.5, 0.5, 0], ["Pd", "1d", 0.5, 0.5, 0.5], ["Pd", "4i", 0, 0.5, 0.2513], ["Ga", "1b", 0, 0, 0.5]], "relaxed_in": "r²SCAN", "starting_structure": "a calculated one from the Alexandria database"}, "ground_state": {"method": "r²SCAN", "program": "our DFT code", "energy_above_hull_meV_per_atom": 29, "magnetic_order": "antiferromagnetic"}, "run_times": {"this_property": ["Our DFT code, r²SCAN single point with Bader charges (16 atoms, 392 k-points, spin-polarised): 47 s on 16 vCPUs (AMD EPYC)."]}}